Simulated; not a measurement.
{"formula": "LaRu3Si2", "space_group": "P6/mmm", "property": "vacancy", "of": {"defect": "Ru vacancy", "charge": 0}, "method": {"name": "r²SCAN supercell, relaxed in a fixed cell", "program": "dft", "known_error": "In 25 pure metals the vacancy's energy was 0.3 eV from the measured one on average and up to 1.1 eV off; no alloy or metallic compound was checked, and of magnetic compounds only two oxides, whose O vacancies were 0.3 and 0.9 eV too high."}, "notes": ["It is in a supercell of 54 atoms that repeats every 9.8 Å."], "caution": "Some of these results are doubtful; see the notes after them.", "structure": {"cell": {"a": 5.936, "c": 3.277}, "sites": [["La", "1a", 0, 0, 0], ["Ru", "3g", 0.5, 0, 0.5], ["Si", "2c", "1/3", "2/3", 0]], "relaxed_in": "r²SCAN", "starting_structure": "a calculated one from the Materials Project"}, "values": {"formation_energy_with_its_atom_put_in_its_element_eV": 1.31, "the_same_with_no_atom_moved_eV": 1.95, "element_as": "hcp Ru (space group P6_3/mmc)", "change_of_net_moment_muB": 0.0}, "ground_state": {"method": "r²SCAN", "program": "dft", "energy_above_hull_meV_per_atom": 94, "magnetic_order": "none"}, "notes_on_the_results": {"notes": ["Relaxing moves the nearest atoms: 4 Si by 0.23 Å inwards. The distances that shorten by 0.4 Å or more, to under 3.6 Å, are 2 Si–Si from 3.43 to 2.95 Å.", "A learned potential (PET-OMat) gave DFT its first guess, and found no other low minimum by pushing the atoms around this vacancy.", "The crystal lies above a mixture that has elemental Ru, so Ru's chemical potential in it may be above the element's, which would raise the energy by as much."]}, "run_times": {"this_property": ["The learned potential PET-OMat, relaxations of a supercell with a vacancy (53 atoms, 1 defect position): 24 s on 16 vCPUs (Intel Xeon).", "r²SCAN relaxation in a fixed cell, 2 runs (3×3×3 k-mesh): 24 s (53 atoms, 6 steps) and 30 s (54 atoms, 5 steps) on 16 vCPUs.", "r²SCAN single point, 4 runs (53 atoms): from 23 s (3×3×3 k-mesh) to 2.6 min (6×6×6 k-mesh) on 16 vCPUs (Intel Xeon), summing to 4.7 min.", "r²SCAN single point, 2 runs (6 atoms): 6 s (243 k-points) and 16 s (1,944 k-points) on 4 vCPUs (Intel Xeon).", "Together these used 97 vCPU-minutes.", "Its runs, timed or not, include those on the perfect crystal, but not any shared ones behind its element's energy."]}}